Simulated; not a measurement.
{"formula": "KIrBeH6", "space_group": "P312", "property": "Mössbauer parameters", "of": {"nucleus": "193Ir"}, "method": {"name": "r²SCAN", "program": "dft", "known_error": "These runs use's own PAW data, which differ from the ground state's."}, "notes": ["Spin–orbit coupling is left out, which can move the gradients at and beside Ir. In our tests it moved some heavy elements' by next to nothing, and Bi's in Bi₂Se₃ by over half.", "The line was fitted to shifts from −2.26 to +0.26 mm/s, so one outside that range may be further off.", "The remaining notes are on the crystal's structure and ground state.", "The gap in r²SCAN is typically 20 to 30% too narrow, by our tests.", "With spin–orbit coupling a gap in r²SCAN is usually too narrow, so it needn't be nearer the real one than the gap without."], "structure": {"cell": {"a": 4.317, "c": 5.855}, "sites": [["K", "1a", 0, 0, 0], ["Ir", "1d", "1/3", "2/3", 0.5], ["Be", "1f", "2/3", "1/3", 0.5], ["H", "6l", 0.0144, 0.3562, 0.3383]], "relaxed_in": "r²SCAN", "starting_structure": "a calculated one from the Alexandria database"}, "values": {"sites": {"Ir": {"isomer_shift_mm_per_s": 0.35, "quadrupole_splitting_mm_per_s": 2.26, "Vzz_1e21_V_per_m2": 14.7, "asymmetry": 0, "Vzz_axis": "along c"}}}, "ground_state": {"method": "r²SCAN", "program": "dft", "energy_above_hull_meV_per_atom": 40, "magnetic_order": "none"}, "notes_on_the_results": {"notes": ["The parameters are for atoms at rest. Velocities are for the γ ray of 73 keV. The splitting has the sign of eQVzz, for the ground level's tabulated quadrupole moment Q of +751 mb (Stone, IAEA, INDC(NDS)-0833, 2021).", "By Löwdin's projections in the DFT code, Ir's d orbitals hold 8.00 electrons, and dxy + dx²−y² − (dxz + dyz)/2 − dz² is −0.02, with z along the axis of Vzz. These counts move charge from anions to cations, so they compare only between sites with like neighbours, and to about 0.03 electron. A positive imbalance makes Vzz more positive, but uneven p orbitals, which aren't counted, often outweigh it.", "The isomer shift is against Ir metal, from the density at the nucleus by a straight line that is fitted to the measured shifts of 7 sites. So few sites make the known error itself unsure, and five of them are complex ions, which we calculated in salts of our own choice."]}, "run_times": {"this_property": ["r²SCAN single point with electric field gradients (9 atoms, 375 k-points): 13 s on 4 vCPUs (Intel Xeon).", "r²SCAN single point (9 atoms, 375 k-points): 8 s on 4 vCPUs (Intel Xeon).", "Together these used 84 vCPU-seconds."]}}